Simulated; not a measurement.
{"formula": "V5CrRu2", "space_group": "I4/mmm", "property": "plasma frequency and Fermi velocity", "method": {"name": "r²SCAN", "program": "The DFT code and BoltzTraP2 26.3.1", "known_error": "In our tests on 28 metals, its plasma frequencies missed the measured ones by 13% in the median and were mostly too high, most of all in the magnets Fe and FeSn, at 1.7 and 2.6 times the measured."}, "notes": ["BoltzTraP2 interpolated the bands from 3053 irreducible k-points. The sums over the Fermi surface are at 300 K, without spin–orbit coupling. The plasma frequency is Drude's, unscreened. All electrons are taken to have one mean free path λ, which isn't calculated. Correlations that make electrons heavier are left out.", "These are the figures of the magnetic order that is given, and can change much with that order.", "The remaining notes are on the crystal's structure and ground state.", "r²SCAN puts the magnetic metals Cr, Fe and Co too low in energy beside many of their compounds, so one that has been made can seem unstable, most of all where that element is among its competing phases.", "r²SCAN can give a metal moments that are too large, or that the real one lacks, and can choose the wrong order."], "values": {"plasma_frequency_eV": 4.5, "rms_fermi_velocity_1e5_m_per_s": 5.17, "resistivity_times_mean_free_path_1e-16_ohm_m2": 14.2, "lowest_plasma_frequency_eV": 3.98, "highest_plasma_frequency_eV": 4.73, "resistivity_times_mean_free_path_along_best_axis_1e-16_ohm_m2": 13.1, "resistivity_times_mean_free_path_along_worst_axis_1e-16_ohm_m2": 17.1, "spin_polarisation_of_current_percent": -32}, "structure": {"cell": {"a": 4.181, "c": 11.905}, "sites": [["V", "2a", 0, 0, 0], ["V", "8g", 0, 0.5, 0.1215], ["Cr", "2b", 0, 0, 0.5], ["Ru", "4e", 0, 0, 0.2505]], "relaxed_in": "r²SCAN", "starting_structure": "a calculated one from the Alexandria database"}, "ground_state": {"method": "r²SCAN", "program": "dft", "energy_above_hull_meV_per_atom": 22, "magnetic_order": "ferrimagnetic"}, "notes_on_the_results": {"notes": ["The plasma frequency is 4.73 eV in the ab plane and 3.98 along c, with a root mean square of 4.50.", "The resistivity times λ is 13.1 × 10⁻¹⁶ Ω m² in the ab plane and 17.1 along c, with a harmonic mean of 14.2.", "The mean plasma frequency is 2.62 eV for the majority spin and 3.65 eV for the minority spin, which add in squares. In these sums the two spins have 0.12 and 0.26 states per eV and atom, with root-mean-square velocities of 5.35 and 5.08 × 10⁵ m/s. With one relaxation time, the current's spin polarisation is 32%, in favour of the minority spin."]}, "run_times": {"this_property": ["r²SCAN single point with band energies, 14 runs (8 atoms, 864 k-points, spin-polarised): from 12 s (bands at 87 k-points) to 24 s (bands at 611 k-points) on 16 vCPUs (AMD EPYC), summing to 4.7 min.", "BoltzTraP2, band interpolation and Boltzmann transport, 5 runs (8 atoms): from 9 s (18 bands, 180 irreducible k-points) to 78 s (18 bands, 3,053 irreducible k-points) on 4 vCPUs (AMD EPYC), summing to 2.2 min.", "Together these used 84 vCPU-minutes."]}}